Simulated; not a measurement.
{"formula": "V4OF11", "space_group": "P1", "property": "dielectric response", "method": {"name": "r²SCAN+U (U = 1 eV on V) finite displacements for the vibrations and the Born charges, by forces and Berry phases, and HSE06 perturbation theory for the electronic permittivity, at 0 K, in its magnetic order", "program": "dft", "known_error": "In our tests of this method on magnetic insulators in which HSE06 gave a value, most of them with a U, the electronic permittivity was typically 5% from the measured one (12 crystals, whose mean errors reached 10%), and the static one typically 7% (15, many measured at room temperature, whose mean errors reached 21%)."}, "notes": ["Perturbation theory here doesn't take r²SCAN with spin, so the electronic permittivity is HSE06's, on the same structure.", "The indices and the reflectance, at normal incidence, hold well below the gap and above the vibrations, and the polarisability is by Clausius and Mossotti's relation. A single permittivity is a mean over directions, and the single index and the reflectance follow from the mean electronic permittivity. The principal indices are listed lowest first, and the birefringence is their spread.", "Tensors have x along a and y in the plane of a and b, and a Born tensor is that of the atom at its site's listed position, with a row for each direction of the field. An element's sites are numbered in the structure's order.", "The listed frequencies are harmonic, at Γ and transverse, with each degenerate set given once. Stability away from Γ wasn't calculated.", "The static permittivity is for a cell that keeps its shape, so it leaves out any part from a piezoelectric strain.", "The remaining notes are on the crystal's structure and ground state.", "In our tests on five chlorides and bromides, the gap in r²SCAN with a U was up to 1.5 eV too narrow. We have tested no fluoride, whose gap may be several eV too narrow.", "r²SCAN+U can choose the wrong magnetic order, or give one to a crystal that really has none."], "caution": "Some of these results are doubtful; see the notes after them.", "values": {"static_permittivity": 6.69, "electronic_permittivity": 2.76, "ionic_permittivity": 3.93, "refractive_index": 1.66, "principal_refractive_indices": [1.601, 1.615, 1.76], "birefringence": 0.159, "reflectance_below_the_gap": 0.062, "electronic_polarisability_Å3_per_formula_unit": 17.5, "static_permittivity_tensor": [[6.44, -0.35, -0.11], [-0.35, 6.8, 0.36], [-0.11, 0.36, 6.83]], "electronic_permittivity_tensor": [[2.57, -0.01, -0.03], [-0.01, 2.61, 0.06], [-0.03, 0.06, 3.09]], "born_charges_e": [{"site": "V1", "mean": 3.71, "tensor": [[3.4, -0.57, 0.24], [-0.17, 3.71, 0.01], [-0.58, 0.03, 4.02]]}, {"site": "V2", "mean": 3.7, "tensor": [[3.83, 0.29, -0.47], [-0.36, 4.01, 0.11], [0.31, 0.15, 3.27]]}, {"site": "V3", "mean": 3.58, "tensor": [[3.81, 0.42, -0.62], [-0.29, 4.03, -0.1], [-0.28, -0.03, 2.9]]}, {"site": "V4", "mean": 3.92, "tensor": [[3.8, -0.23, 0.34], [0.23, 3.82, 0.1], [-0.58, 0.11, 4.13]]}, {"site": "O", "mean": -0.89, "tensor": [[-0.77, 0.04, 0.2], [0.01, -0.71, -0.07], [0.41, -0.02, -1.19]]}, {"site": "F1", "mean": -1.44, "tensor": [[-0.6, 0.05, 0.07], [0.04, -0.6, -0.2], [0.11, -0.14, -3.12]]}, {"site": "F2", "mean": -1.22, "tensor": [[-1.54, -0.99, 0.07], [-0.93, -1.59, 0.09], [0.4, 0.43, -0.52]]}, {"site": "F3", "mean": -1.24, "tensor": [[-1.58, 0.93, -0.01], [0.99, -1.58, 0.08], [-0.34, 0.33, -0.55]]}, {"site": "F4", "mean": -1.26, "tensor": [[-1.6, 0.95, 0.07], [1.09, -1.65, -0.06], [0.4, -0.39, -0.52]]}, {"site": "F5", "mean": -1.2, "tensor": [[-1.42, -0.93, 0.09], [-0.89, -1.67, 0.07], [-0.16, -0.27, -0.51]]}, {"site": "F6", "mean": -1.65, "tensor": [[-0.71, 0.01, -0.02], [0, -0.65, -0.2], [0.21, -0.2, -3.6]]}, {"site": "F7", "mean": -1.2, "tensor": [[-1.39, -0.92, 0.1], [-0.84, -1.61, 0.1], [0.27, 0.41, -0.61]]}, {"site": "F8", "mean": -1.24, "tensor": [[-1.53, 0.92, -0.03], [0.94, -1.55, 0.08], [-0.34, 0.4, -0.65]]}, {"site": "F9", "mean": -1.26, "tensor": [[-1.46, -0.99, -0.05], [-0.96, -1.67, -0.03], [-0.41, -0.44, -0.66]]}, {"site": "F10", "mean": -1.3, "tensor": [[-1.6, 0.97, 0], [1.08, -1.66, 0.07], [0.44, -0.3, -0.65]]}, {"site": "F11", "mean": -1.0, "tensor": [[-0.63, 0.05, 0.02], [0.04, -0.63, -0.05], [0.12, -0.07, -1.75]]}], "infrared_active_frequencies_cm-1": [83, 94, 115, 125, 137, 152, 173, 179, 187, 191, 200, 209, 213, 219, 227, 236, 239, 251, 255, 264, 272, 276, 283, 301, 312, 327, 342, 370, 402, 417, 422, 439, 450, 454, 461, 470, 483, 497, 500, 505, 517, 538, 591, 615, 833], "permittivity_that_each_adds": [0.01, 0.02, 0.02, 0.01, 0.0, 0.03, 0.04, 0.09, 0.06, 0.05, 0.02, 0.03, 0.02, 0.0, 0.0, 0.04, 0.04, 0.34, 0.14, 0.14, 0.16, 0.02, 0.21, 0.04, 0.0, 0.03, 0.06, 0.03, 0.07, 0.09, 0.05, 0.05, 0.01, 0.07, 0.16, 0.06, 0.17, 0.37, 0.2, 0.38, 0.27, 0.32, 0.0, 0.0, 0.02], "other_optical_frequencies_cm-1": [], "highest_polar_longitudinal_frequency_cm-1": 849}, "structure": {"cell": {"a": 5.106, "b": 5.336, "c": 7.325, "alpha": 85.84, "beta": 89.45, "gamma": 89.97}, "sites": [["V", "1a", 0, 0, 0], ["V", "1a", 0.0016, 0.0005, 0.502], ["V", "1a", 0.5019, 0.5004, -0.0003], ["V", "1a", 0.5124, 0.5006, 0.4781], ["O", "1a", 0.589, 0.5004, 0.259], ["F", "1a", 0.1208, 0.0021, 0.7541], ["F", "1a", 0.19, 0.3098, 0.4484], ["F", "1a", 0.1886, 0.6907, 0.0507], ["F", "1a", 0.307, 0.8102, 0.4453], ["F", "1a", 0.3135, 0.195, 0.0575], ["F", "1a", 0.3997, 0.4986, 0.7393], ["F", "1a", 0.6859, 0.8058, 0.9397], ["F", "1a", 0.6967, 0.1936, 0.5599], ["F", "1a", 0.8086, 0.6924, 0.5577], ["F", "1a", 0.8103, 0.3082, 0.9456], ["F", "1a", 0.8816, 0.9976, 0.2482]], "relaxed_in": "r²SCAN+U (U = 1 eV on V)", "starting_structure": "a calculated one from the Materials Project"}, "ground_state": {"method": "r²SCAN+U", "program": "dft", "energy_above_hull_meV_per_atom": 2, "magnetic_order": "ferromagnetic"}, "notes_on_the_results": {"notes": ["Of the 3.93 that the ions add to the mean permittivity, 0.38 comes from the vibration at 505 cm⁻¹ (kinetic energy 72% F and 25% V), 0.37 from that at 497 cm⁻¹ (79% F and 21% V) and 0.34 from that at 251 cm⁻¹ (76% F and 22% V). The polar vibrations' mean frequency, weighted by what each adds and taken over inverse squares, is 327 cm⁻¹. That leaves out those under 173 cm⁻¹, which together add only 0.08.", "The lowest optical vibration's kinetic energy is 55% V and 45% F, and the highest one's 75% O and 24% V.", "Where the gap without exact exchange is narrow or closed, as it is here, HSE06's electronic permittivity can be far off.", "For comparison, the crystal was relaxed again and calculated wholly in PBEsol, with a U of 2.4 eV on V. Its volume there is 1.8% larger. Its gap on the k-mesh is then 1.23 eV. That gives a mean electronic permittivity of 3.60 and a static one of 7.73, with the lowest vibration at 81 cm⁻¹. That relaxation, and any run in PBEsol with phonons or Berry phases, count in this record's times, but not in its values."]}, "run_times": {"this_property": ["r²SCAN+U finite-difference Γ-point phonons with their ground state (16 atoms, 108 k-points, spin-polarised): 64 min on 16 vCPUs (AMD EPYC).", "r²SCAN+U single point with Berry-phase polarisation, 97 runs (16 atoms, 280 k-points, spin-polarised): 39 s to 3.2 min each on 16 vCPUs, summing to 2.5 h.", "HSE06 single point (16 atoms, 48 k-points, spin-polarised): 35 min on 16 vCPUs (Intel Xeon).", "HSE06 DFPT permittivity and Born charges with their ground state (16 atoms, 48 k-points, further k-points of its own for the field's response, spin-polarised): 10 min on 32 vCPUs (Intel Xeon).", "PBEsol+U single point, 4 runs (16 atoms, spin-polarised): from 13 s (24 k-points, light settings) to 56 s (54 k-points) on 4 vCPUs (Intel Xeon), summing to 2.1 min.", "PBEsol+U search for the lowest filling of the orbitals, 2 runs (16 atoms, 18 k-points, spin-polarised, light settings): 21 to 98 s each on 4 vCPUs (Intel Xeon).", "PBEsol+U relaxation, 3 runs (16 atoms, spin-polarised): from 19 s (54 k-points, 5 steps) to 41 s (192 k-points, 2 steps) on 16 vCPUs (AMD EPYC), summing to 83 s.", "PBEsol+U single point with band energies, 2 runs (16 atoms, 192 k-points, spin-polarised): 27 s (bands at 134 k-points) and 67 s (bands at 44 k-points) on 16 vCPUs.", "PBEsol+U DFPT Γ-point phonons, permittivity and Born charges with their ground state (16 atoms, 108 k-points, 144-point k-mesh for the field's response in a reduced basis, spin-polarised): 97 min on 16 vCPUs (Intel Xeon).", "Together these used 100 vCPU-hours."]}}